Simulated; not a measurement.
{"formula": "CsLiSnS2", "space_group": "C2/m", "property": "spin–orbit splittings at the band edges", "method": {"name": "r²SCAN with spin–orbit coupling", "program": "dft", "known_error": "In our tests on 11 semiconductors with no atom heavier than tellurium, r²SCAN's split-off energies were typically 5% under the measured ones (in Carrier and Wei, arXiv:cond-mat/0403409), while its gaps are usually too narrow, and its spin splittings have had only one test against measurement (Sakano et al., arXiv:1205.3005)."}, "notes": ["The bands, and so the gap, were made self-consistent with spin–orbit coupling, with no atom moved.", "The crystal has an inversion, which with time reversal keeps every level twofold, so no band's spins are split.", "Coordinates of k are in the reciprocal axes of the conventional cell.", "The remaining notes are on the crystal's structure and ground state.", "The gap in r²SCAN+rVV10 is typically 20 to 30% too narrow, by our tests."], "caution": "The crystal's structure or ground state is in some doubt; see the notes after the results.", "structure": {"cell": {"a": 14.995, "b": 3.979, "c": 10.09, "beta": 112.19}, "sites": [["Cs", "4i", 0.1145, 0, 0.2223], ["Li", "4i", 0.2032, 0, 0.9045], ["Sn", "4i", 0.4324, 0, 0.3327], ["S", "4i", 0.1719, 0, 0.6438], ["S", "4i", 0.3736, 0, 1.0593]], "relaxed_in": "r²SCAN+rVV10", "starting_structure": "a calculated one from the Alexandria database"}, "values": {"r²SCAN_gap_without_the_coupling_eV": 1.73, "r²SCAN_gap_with_the_coupling_eV": 1.72, "valence_top_at": "near k = (0, 0.11, 0)", "conduction_bottom_at": "zone-boundary point k = (1, 0, 0)", "valence_spin_splitting_meV": 0, "valence_spin_splitting_coefficient_α_eV_Å": 0, "conduction_spin_splitting_meV": 0, "conduction_spin_splitting_coefficient_α_eV_Å": 0}, "ground_state": {"method": "r²SCAN+rVV10", "program": "dft", "energy_above_hull_meV_per_atom": 17, "magnetic_order": "none"}, "notes_on_the_results": {"notes": ["Without the coupling, neither edge is a threefold level that lies clear of the other bands, so no split-off energy is given.", "The remaining notes are on the crystal's structure and ground state.", "The crystal's relaxation moved far from the starting structure.", "The crystal's strongest bonds, judged by their lengths, formed layers before its relaxation, and now form a three-dimensional network."]}, "run_times": {"this_property": ["r²SCAN single point, 2 runs (10 atoms): 7 s (36 k-points) and 14 s (144 k-points) on 4 vCPUs (Intel Xeon).", "r²SCAN single point with band energies (10 atoms, 36 k-points, bands at 82 k-points): 4 s on 16 vCPUs (AMD EPYC).", "r²SCAN single point with band energies, 2 runs (10 atoms, 36 k-points): 10 s (bands at 20 k-points) and 12 s (bands at 41 k-points) on 4 vCPUs (Intel Xeon).", "r²SCAN+SOC single point with band energies (10 atoms, 36 k-points, with a search for the band edges over many further k-points): 17 s on 16 vCPUs (Intel Xeon).", "Together these used 8.5 vCPU-minutes."]}}